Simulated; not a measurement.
{"series": "Core levels after adsorption of SiH2(NHtBu)2 on the metals, nitrides and oxides that meet in selective deposition", "what_changes": "the surface", "about": "These values are gathered from the members' own records, and the series may have further members that aren't given here. A pair of members is compared in the methods that have both. The methods disagree on it if two put it in opposite orders, each by more than any stated margin, and it's otherwise too close to tell if one is within that margin. Signs are counted likewise. A percentage is null where the mean size is within the margin. Agreement between methods doesn't show that they're right.", "quantities": [{"quantity": "Si 2p3/2 binding energy from the Fermi level, in eV", "methods_and_checks": ["Plane-wave PAW DFT in VASP 6.6.1, as the difference of total energies with and without a core hole, corrected on a surface for the hole's periodic images. Each functional takes the same structure, which r²SCAN+rVV10 in our DFT code relaxed, mostly from a learned potential's proposal. Each element's binding energies are tied to one measured line, so the functionals' agreement on their size shows little, and it's their changes between members that test them. The runs have a frozen core, and on our test molecules r²SCAN's 2p shifts of Al, Si, P and S were on average 6 to 7% larger than all-electron PySCF's, by up to 0.6 eV, and some metals' were off by as large a share or more. A small shift whose initial- and final-state parts nearly cancel can be off by a larger one. A member with unlike atoms of an element gives the sort that its note names. Unless the quantity names an element, that atom can be of another element from one member to the next, as the one that binds comes first. Outside metals each face has its own zero, its vacuum level, so a change of binding energy between faces includes that of their potentials, and spectra wouldn't show it as it stands. Members can differ in their site and coverage, and their own records have the known errors."], "members": [{"member": "bare Cu(111)", "note": "2p3/2 of Si in SiH2(NHtBu)2, bonded to 2 H and 2 N, and to 2 Cu of the surface; its sort is unchecked against measurements", "r²SCAN": 100.88, "RPBE": 100.86, "PBEsol": 100.83}, {"member": "bare Ru(0001)", "note": "2p3/2 of Si in SiH2(NHtBu)2, bonded to 2 H and 2 N; its sort is unchecked against measurements", "r²SCAN": 101.08, "RPBE": 101.06, "PBEsol": 100.89}, {"member": "Ru(0001), with a quarter layer of O in hcp hollows (2×2)", "note": "2p3/2 of Si in SiH2(NHtBu)2, bonded to 2 H and 2 N; its sort is unchecked against measurements", "r²SCAN": 100.76, "RPBE": 100.75, "PBEsol": 100.67}, {"member": "bare Mo(110)", "note": "2p3/2 of Si in SiH2(NHtBu)2, bonded to 2 H and 2 N, and to 4 Mo of the surface; its sort is unchecked against measurements", "r²SCAN": 100.82, "RPBE": 100.8, "PBEsol": 100.78}], "agreement": {"margin": 0.1, "all methods": {"on_each_member's_sign": {"agree": 4, "disagree": 0}, "on_each_pair's_order": {"agree": 3, "disagree": 0, "too_close_to_tell": 3}}, "RPBE against r²SCAN": {"on_each_member's_sign": {"agree": 4, "disagree": 0}, "on_each_pair's_order": {"agree": 4, "disagree": 0, "too_close_to_tell": 2}, "mean_difference": -0.0175, "mean_absolute_difference_as_percent_of_the_mean_size": 0.0, "mean_absolute_difference_in_changes_between_members_as_percent_of_their_mean_size": 2.9}, "PBEsol against r²SCAN": {"on_each_member's_sign": {"agree": 4, "disagree": 0}, "on_each_pair's_order": {"agree": 3, "disagree": 0, "too_close_to_tell": 3}, "mean_difference": -0.0925, "mean_absolute_difference_as_percent_of_the_mean_size": 0.1, "mean_absolute_difference_in_changes_between_members_as_percent_of_their_mean_size": 48.0}}}, {"quantity": "shift from free SiH2(NHtBu)2's Si bonded to 2 H and 2 N, in eV", "methods_and_checks": ["Plane-wave PAW DFT in VASP 6.6.1, as the difference of total energies with and without a core hole, corrected on a surface for the hole's periodic images. Each functional takes the same structure, which r²SCAN+rVV10 in our DFT code relaxed, mostly from a learned potential's proposal. Each element's binding energies are tied to one measured line, so the functionals' agreement on their size shows little, and it's their changes between members that test them. The runs have a frozen core, and on our test molecules r²SCAN's 2p shifts of Al, Si, P and S were on average 6 to 7% larger than all-electron PySCF's, by up to 0.6 eV, and some metals' were off by as large a share or more. A small shift whose initial- and final-state parts nearly cancel can be off by a larger one. A member with unlike atoms of an element gives the sort that its note names. Unless the quantity names an element, that atom can be of another element from one member to the next, as the one that binds comes first. Outside metals each face has its own zero, its vacuum level, so a change of binding energy between faces includes that of their potentials, and spectra wouldn't show it as it stands. Members can differ in their site and coverage, and their own records have the known errors."], "members": [{"member": "bare Cu(111)", "note": "2p3/2 of Si in SiH2(NHtBu)2, bonded to 2 H and 2 N, and to 2 Cu of the surface; counted from free SiH2(NHtBu)2's Si bonded to 2 H and 2 N; its sort is unchecked against measurements", "r²SCAN": -0.54, "RPBE": -0.69, "PBEsol": -0.46}, {"member": "bare Ru(0001)", "note": "2p3/2 of Si in SiH2(NHtBu)2, bonded to 2 H and 2 N; counted from free SiH2(NHtBu)2's Si bonded to 2 H and 2 N; its sort is unchecked against measurements", "r²SCAN": -0.14, "RPBE": -0.24, "PBEsol": -0.15}, {"member": "Ru(0001), with a quarter layer of O in hcp hollows (2×2)", "note": "2p3/2 of Si in SiH2(NHtBu)2, bonded to 2 H and 2 N; counted from free SiH2(NHtBu)2's Si bonded to 2 H and 2 N; its sort is unchecked against measurements", "r²SCAN": -0.3, "RPBE": -0.4, "PBEsol": -0.24}, {"member": "bare Mo(110)", "note": "2p3/2 of Si in SiH2(NHtBu)2, bonded to 2 H and 2 N, and to 4 Mo of the surface; counted from free SiH2(NHtBu)2's Si bonded to 2 H and 2 N; its sort is unchecked against measurements", "r²SCAN": -0.82, "RPBE": -0.92, "PBEsol": -0.69}, {"member": "β-Si₃N₄(0001) with 6.0 NH₂ and 6.0 NH per nm²", "note": "2p3/2 of Si in SiH2(NHtBu)2 (which has no bond to the surface), bonded to 2 H and 2 N; counted from free SiH2(NHtBu)2's Si bonded to 2 H and 2 N; its sort is unchecked against measurements", "r²SCAN": -1.11, "HSE06": -1.12, "PBEsol": -1.13}, {"member": "hydroxylated α-Al₂O₃(0001), with 15.3 bridging OH per nm²", "note": "2p3/2 of Si in SiH2(NHtBu)2 (which has no bond to the surface), bonded to 2 H and 2 N; counted from free SiH2(NHtBu)2's Si bonded to 2 H and 2 N; its sort is unchecked against measurements", "r²SCAN": -0.74, "HSE06": -0.74, "PBEsol": -0.76}, {"member": "hydroxylated monoclinic HfO₂(-111), with 2.3 terminal OH and 2.3 bridging OH per nm²", "note": "2p3/2 of Si in SiH2(NHtBu)2, bonded to 2 H and 2 N, and to O of the surface; counted from free SiH2(NHtBu)2's Si bonded to 2 H and 2 N; its sort is unchecked against measurements", "r²SCAN": -0.43, "HSE06": -0.4, "PBEsol": -0.47}, {"member": "amorphous SiO₂ with 4.1 OH per nm²", "note": "2p3/2 of Si in SiH2(NHtBu)2 (which has no bond to the surface), bonded to 2 H and 2 N; counted from free SiH2(NHtBu)2's Si bonded to 2 H and 2 N; its sort is unchecked against measurements", "r²SCAN": 0.15, "HSE06": 0.14, "PBEsol": 0.11}, {"member": "α-cristobalite SiO₂(101) with 4.9 single silanols per nm²", "note": "2p3/2 of Si in SiH2(NHtBu)2 (which has no bond to the surface), bonded to 2 H and 2 N; counted from free SiH2(NHtBu)2's Si bonded to 2 H and 2 N; its sort is unchecked against measurements", "r²SCAN": 0.59, "HSE06": 0.59, "PBEsol": 0.57}], "agreement": {"margin": 0.1, "all methods": {"on_each_member's_sign": {"agree": 9, "disagree": 0}, "on_each_pair's_order": {"agree": 33, "disagree": 0, "too_close_to_tell": 3}}, "PBEsol against r²SCAN": {"on_each_member's_sign": {"agree": 9, "disagree": 0}, "on_each_pair's_order": {"agree": 33, "disagree": 0, "too_close_to_tell": 3}, "mean_difference": 0.0133, "mean_absolute_difference_as_percent_of_the_mean_size": 8.7, "mean_absolute_difference_in_changes_between_members_as_percent_of_their_mean_size": 10.9}, "HSE06 against r²SCAN": {"on_each_member's_sign": {"agree": 5, "disagree": 0}, "on_each_pair's_order": {"agree": 10, "disagree": 0}, "mean_difference": 0.002, "mean_absolute_difference_as_percent_of_the_mean_size": 1.7, "mean_absolute_difference_in_changes_between_members_as_percent_of_their_mean_size": 2.1}, "RPBE against r²SCAN": {"on_each_member's_sign": {"agree": 4, "disagree": 0}, "on_each_pair's_order": {"agree": 6, "disagree": 0}, "mean_difference": -0.113, "mean_absolute_difference_as_percent_of_the_mean_size": 25.0, "mean_absolute_difference_in_changes_between_members_as_percent_of_their_mean_size": 6.6}}}, {"quantity": "N 1s binding energy from the Fermi level, in eV", "methods_and_checks": ["Plane-wave PAW DFT in VASP 6.6.1, as the difference of total energies with and without a core hole, corrected on a surface for the hole's periodic images. Each functional takes the same structure, which r²SCAN+rVV10 in our DFT code relaxed, mostly from a learned potential's proposal. Each element's binding energies are tied to one measured line, so the functionals' agreement on their size shows little, and it's their changes between members that test them. The runs have a frozen core, and on our test molecules r²SCAN's 2p shifts of Al, Si, P and S were on average 6 to 7% larger than all-electron PySCF's, by up to 0.6 eV, and some metals' were off by as large a share or more. A small shift whose initial- and final-state parts nearly cancel can be off by a larger one. A member with unlike atoms of an element gives the sort that its note names. Unless the quantity names an element, that atom can be of another element from one member to the next, as the one that binds comes first. Outside metals each face has its own zero, its vacuum level, so a change of binding energy between faces includes that of their potentials, and spectra wouldn't show it as it stands. Members can differ in their site and coverage, and their own records have the known errors."], "members": [{"member": "bare Cu(111)", "note": "1s of N in SiH2(NHtBu)2, bonded to H, C and Si, and to Cu of the surface; its sort is unchecked against measurements", "r²SCAN": 398.53, "RPBE": 398.56, "PBEsol": 398.61}, {"member": "bare Ru(0001)", "note": "1s of N in SiH2(NHtBu)2, bonded to H, C and Si; its sort is unchecked against measurements", "r²SCAN": 398.07, "RPBE": 398.08, "PBEsol": 398.04}, {"member": "Ru(0001), with a quarter layer of O in hcp hollows (2×2)", "note": "1s of N in SiH2(NHtBu)2, bonded to H, C and Si; its sort is unchecked against measurements", "r²SCAN": 397.8, "RPBE": 397.84, "PBEsol": 397.86}, {"member": "bare Mo(110)", "note": "1s of N in SiH2(NHtBu)2, bonded to H, C and Si, and to Mo of the surface; its sort is unchecked against measurements", "r²SCAN": 398.78, "RPBE": 398.78, "PBEsol": 398.87}], "agreement": {"margin": 0.1, "all methods": {"on_each_member's_sign": {"agree": 4, "disagree": 0}, "on_each_pair's_order": {"agree": 6, "disagree": 0}}, "RPBE against r²SCAN": {"on_each_member's_sign": {"agree": 4, "disagree": 0}, "on_each_pair's_order": {"agree": 6, "disagree": 0}, "mean_difference": 0.02, "mean_absolute_difference_as_percent_of_the_mean_size": 0.0, "mean_absolute_difference_in_changes_between_members_as_percent_of_their_mean_size": 4.1}, "PBEsol against r²SCAN": {"on_each_member's_sign": {"agree": 4, "disagree": 0}, "on_each_pair's_order": {"agree": 6, "disagree": 0}, "mean_difference": 0.05, "mean_absolute_difference_as_percent_of_the_mean_size": 0.0, "mean_absolute_difference_in_changes_between_members_as_percent_of_their_mean_size": 11.2}}}, {"quantity": "shift from free SiH2(NHtBu)2's N bonded to H, C and Si, in eV", "methods_and_checks": ["Plane-wave PAW DFT in VASP 6.6.1, as the difference of total energies with and without a core hole, corrected on a surface for the hole's periodic images. Each functional takes the same structure, which r²SCAN+rVV10 in our DFT code relaxed, mostly from a learned potential's proposal. Each element's binding energies are tied to one measured line, so the functionals' agreement on their size shows little, and it's their changes between members that test them. The runs have a frozen core, and on our test molecules r²SCAN's 2p shifts of Al, Si, P and S were on average 6 to 7% larger than all-electron PySCF's, by up to 0.6 eV, and some metals' were off by as large a share or more. A small shift whose initial- and final-state parts nearly cancel can be off by a larger one. A member with unlike atoms of an element gives the sort that its note names. Unless the quantity names an element, that atom can be of another element from one member to the next, as the one that binds comes first. Outside metals each face has its own zero, its vacuum level, so a change of binding energy between faces includes that of their potentials, and spectra wouldn't show it as it stands. Members can differ in their site and coverage, and their own records have the known errors."], "members": [{"member": "bare Cu(111)", "note": "1s of N in SiH2(NHtBu)2, bonded to H, C and Si, and to Cu of the surface; counted from free SiH2(NHtBu)2's N bonded to H, C and Si; its sort is unchecked against measurements", "r²SCAN": -0.16, "RPBE": -0.3, "PBEsol": -0.12}, {"member": "bare Ru(0001)", "note": "1s of N in SiH2(NHtBu)2, bonded to H, C and Si; counted from free SiH2(NHtBu)2's N bonded to H, C and Si; its sort is unchecked against measurements", "r²SCAN": -0.44, "RPBE": -0.54, "PBEsol": -0.45}, {"member": "Ru(0001), with a quarter layer of O in hcp hollows (2×2)", "note": "1s of N in SiH2(NHtBu)2, bonded to H, C and Si; counted from free SiH2(NHtBu)2's N bonded to H, C and Si; its sort is unchecked against measurements", "r²SCAN": -0.55, "RPBE": -0.62, "PBEsol": -0.5}, {"member": "bare Mo(110)", "note": "1s of N in SiH2(NHtBu)2, bonded to H, C and Si, and to Mo of the surface; counted from free SiH2(NHtBu)2's N bonded to H, C and Si; its sort is unchecked against measurements", "r²SCAN": -0.15, "RPBE": -0.26, "PBEsol": -0.06}, {"member": "β-Si₃N₄(0001) with 6.0 NH₂ and 6.0 NH per nm²", "note": "1s of N in SiH2(NHtBu)2 (which has no bond to the surface), bonded to H, C and Si; counted from free SiH2(NHtBu)2's N bonded to H, C and Si; its sort is unchecked against measurements", "r²SCAN": -1.37, "HSE06": -1.36, "PBEsol": -1.4}, {"member": "hydroxylated α-Al₂O₃(0001), with 15.3 bridging OH per nm²", "note": "1s of N in SiH2(NHtBu)2 (which has no bond to the surface), bonded to H, C and Si; the mean of 1 at -1.10 and 1 at -0.68 in r²SCAN; counted from free SiH2(NHtBu)2's N bonded to H, C and Si; its sort is unchecked against measurements", "r²SCAN": -0.89, "HSE06": -0.88, "PBEsol": -0.92}, {"member": "hydroxylated monoclinic HfO₂(-111), with 2.3 terminal OH and 2.3 bridging OH per nm²", "note": "1s of N in SiH2(NHtBu)2, bonded to H, C and Si, and to Hf of the surface; counted from free SiH2(NHtBu)2's N bonded to H, C and Si; its sort is unchecked against measurements", "r²SCAN": -0.86, "HSE06": -0.8, "PBEsol": -0.85}, {"member": "amorphous SiO₂ with 4.1 OH per nm²", "note": "1s of N in SiH2(NHtBu)2 (which has no bond to the surface), bonded to H, C and Si; the mean of 1 at -0.14 and 1 at 0.38 in r²SCAN; counted from free SiH2(NHtBu)2's N bonded to H, C and Si; its sort is unchecked against measurements", "r²SCAN": 0.12, "HSE06": 0.15, "PBEsol": 0.08}, {"member": "α-cristobalite SiO₂(101) with 4.9 single silanols per nm²", "note": "1s of N in SiH2(NHtBu)2 (which has no bond to the surface), bonded to H, C and Si; counted from free SiH2(NHtBu)2's N bonded to H, C and Si; its sort is unchecked against measurements", "r²SCAN": 0.59, "HSE06": 0.63, "PBEsol": 0.58}], "agreement": {"margin": 0.1, "all methods": {"on_each_member's_sign": {"agree": 7, "disagree": 0, "too_close_to_tell": 2}, "on_each_pair's_order": {"agree": 33, "disagree": 0, "too_close_to_tell": 3}}, "PBEsol against r²SCAN": {"on_each_member's_sign": {"agree": 7, "disagree": 0, "too_close_to_tell": 2}, "on_each_pair's_order": {"agree": 33, "disagree": 0, "too_close_to_tell": 3}, "mean_difference": 0.00778, "mean_absolute_difference_as_percent_of_the_mean_size": 6.0, "mean_absolute_difference_in_changes_between_members_as_percent_of_their_mean_size": 7.3}, "HSE06 against r²SCAN": {"on_each_member's_sign": {"agree": 5, "disagree": 0}, "on_each_pair's_order": {"agree": 9, "disagree": 0, "too_close_to_tell": 1}, "mean_difference": 0.03, "mean_absolute_difference_as_percent_of_the_mean_size": 3.9, "mean_absolute_difference_in_changes_between_members_as_percent_of_their_mean_size": 2.6}, "RPBE against r²SCAN": {"on_each_member's_sign": {"agree": 4, "disagree": 0}, "on_each_pair's_order": {"agree": 4, "disagree": 0, "too_close_to_tell": 2}, "mean_difference": -0.105, "mean_absolute_difference_as_percent_of_the_mean_size": 32.3, "mean_absolute_difference_in_changes_between_members_as_percent_of_their_mean_size": 14.9}}}, {"quantity": "C 1s binding energy from the Fermi level, in eV", "methods_and_checks": ["Plane-wave PAW DFT in VASP 6.6.1, as the difference of total energies with and without a core hole, corrected on a surface for the hole's periodic images. Each functional takes the same structure, which r²SCAN+rVV10 in our DFT code relaxed, mostly from a learned potential's proposal. Each element's binding energies are tied to one measured line, so the functionals' agreement on their size shows little, and it's their changes between members that test them. The runs have a frozen core, and on our test molecules r²SCAN's 2p shifts of Al, Si, P and S were on average 6 to 7% larger than all-electron PySCF's, by up to 0.6 eV, and some metals' were off by as large a share or more. A small shift whose initial- and final-state parts nearly cancel can be off by a larger one. A member with unlike atoms of an element gives the sort that its note names. Unless the quantity names an element, that atom can be of another element from one member to the next, as the one that binds comes first. Outside metals each face has its own zero, its vacuum level, so a change of binding energy between faces includes that of their potentials, and spectra wouldn't show it as it stands. Members can differ in their site and coverage, and their own records have the known errors."], "members": [{"member": "bare Cu(111)", "note": "1s of C in SiH2(NHtBu)2, bonded to N and 3 C; its own record has a doubt; its sort is unchecked against measurements", "r²SCAN": 286.35, "RPBE": 286.37, "PBEsol": 286.37}, {"member": "bare Ru(0001)", "note": "1s of C in SiH2(NHtBu)2, bonded to N and 3 C; its sort is unchecked against measurements", "r²SCAN": 285.96, "RPBE": 285.96, "PBEsol": 285.93}, {"member": "Ru(0001), with a quarter layer of O in hcp hollows (2×2)", "note": "1s of C in SiH2(NHtBu)2, bonded to N and 3 C; its sort is unchecked against measurements", "r²SCAN": 285.76, "RPBE": 285.81, "PBEsol": 285.79}, {"member": "bare Mo(110)", "note": "1s of C in SiH2(NHtBu)2, bonded to N and 3 C; its sort is unchecked against measurements", "r²SCAN": 286.48, "RPBE": 286.47, "PBEsol": 286.51}], "agreement": {"margin": 0.1, "all methods": {"on_each_member's_sign": {"agree": 4, "disagree": 0}, "on_each_pair's_order": {"agree": 5, "disagree": 0, "too_close_to_tell": 1}}, "RPBE against r²SCAN": {"on_each_member's_sign": {"agree": 4, "disagree": 0}, "on_each_pair's_order": {"agree": 5, "disagree": 0, "too_close_to_tell": 1}, "mean_difference": 0.015, "mean_absolute_difference_as_percent_of_the_mean_size": 0.0, "mean_absolute_difference_in_changes_between_members_as_percent_of_their_mean_size": 7.8}, "PBEsol against r²SCAN": {"on_each_member's_sign": {"agree": 4, "disagree": 0}, "on_each_pair's_order": {"agree": 6, "disagree": 0}, "mean_difference": 0.0125, "mean_absolute_difference_as_percent_of_the_mean_size": 0.0, "mean_absolute_difference_in_changes_between_members_as_percent_of_their_mean_size": 7.5}}}, {"quantity": "shift from free SiH2(NHtBu)2's C bonded to N and 3 C, in eV", "methods_and_checks": ["Plane-wave PAW DFT in VASP 6.6.1, as the difference of total energies with and without a core hole, corrected on a surface for the hole's periodic images. Each functional takes the same structure, which r²SCAN+rVV10 in our DFT code relaxed, mostly from a learned potential's proposal. Each element's binding energies are tied to one measured line, so the functionals' agreement on their size shows little, and it's their changes between members that test them. The runs have a frozen core, and on our test molecules r²SCAN's 2p shifts of Al, Si, P and S were on average 6 to 7% larger than all-electron PySCF's, by up to 0.6 eV, and some metals' were off by as large a share or more. A small shift whose initial- and final-state parts nearly cancel can be off by a larger one. A member with unlike atoms of an element gives the sort that its note names. Unless the quantity names an element, that atom can be of another element from one member to the next, as the one that binds comes first. Outside metals each face has its own zero, its vacuum level, so a change of binding energy between faces includes that of their potentials, and spectra wouldn't show it as it stands. Members can differ in their site and coverage, and their own records have the known errors."], "members": [{"member": "bare Cu(111)", "note": "1s of C in SiH2(NHtBu)2, bonded to N and 3 C; counted from free SiH2(NHtBu)2's C bonded to N and 3 C; its own record has a doubt; its sort is unchecked against measurements", "r²SCAN": -0.21, "RPBE": -0.35, "PBEsol": -0.22}, {"member": "bare Ru(0001)", "note": "1s of C in SiH2(NHtBu)2, bonded to N and 3 C; counted from free SiH2(NHtBu)2's C bonded to N and 3 C; its sort is unchecked against measurements", "r²SCAN": -0.4, "RPBE": -0.51, "PBEsol": -0.41}, {"member": "Ru(0001), with a quarter layer of O in hcp hollows (2×2)", "note": "1s of C in SiH2(NHtBu)2, bonded to N and 3 C; counted from free SiH2(NHtBu)2's C bonded to N and 3 C; its sort is unchecked against measurements", "r²SCAN": -0.43, "RPBE": -0.5, "PBEsol": -0.42}, {"member": "bare Mo(110)", "note": "1s of C in SiH2(NHtBu)2, bonded to N and 3 C; counted from free SiH2(NHtBu)2's C bonded to N and 3 C; its sort is unchecked against measurements", "r²SCAN": -0.29, "RPBE": -0.42, "PBEsol": -0.26}, {"member": "β-Si₃N₄(0001) with 6.0 NH₂ and 6.0 NH per nm²", "note": "1s of C in SiH2(NHtBu)2 (which has no bond to the surface), bonded to N and 3 C; counted from free SiH2(NHtBu)2's C bonded to N and 3 C; its sort is unchecked against measurements", "r²SCAN": -1.08, "HSE06": -1.08, "PBEsol": -1.12}, {"member": "hydroxylated α-Al₂O₃(0001), with 15.3 bridging OH per nm²", "note": "1s of C in SiH2(NHtBu)2 (which has no bond to the surface), bonded to N and 3 C; counted from free SiH2(NHtBu)2's C bonded to N and 3 C; its sort is unchecked against measurements", "r²SCAN": -0.77, "HSE06": -0.77, "PBEsol": -0.8}, {"member": "hydroxylated monoclinic HfO₂(-111), with 2.3 terminal OH and 2.3 bridging OH per nm²", "note": "1s of C in SiH2(NHtBu)2, bonded to N and 3 C; counted from free SiH2(NHtBu)2's C bonded to N and 3 C; its sort is unchecked against measurements", "r²SCAN": -0.68, "HSE06": -0.65, "PBEsol": -0.7}, {"member": "amorphous SiO₂ with 4.1 OH per nm²", "note": "1s of C in SiH2(NHtBu)2 (which has no bond to the surface), bonded to N and 3 C; counted from free SiH2(NHtBu)2's C bonded to N and 3 C; its sort is unchecked against measurements", "r²SCAN": -0.35, "HSE06": -0.36, "PBEsol": -0.41}, {"member": "α-cristobalite SiO₂(101) with 4.9 single silanols per nm²", "note": "1s of C in SiH2(NHtBu)2 (which has no bond to the surface), bonded to N and 3 C; counted from free SiH2(NHtBu)2's C bonded to N and 3 C; its sort is unchecked against measurements", "r²SCAN": 0.37, "HSE06": 0.38, "PBEsol": 0.33}], "agreement": {"margin": 0.1, "all methods": {"on_each_member's_sign": {"agree": 9, "disagree": 0}, "on_each_pair's_order": {"agree": 28, "disagree": 0, "too_close_to_tell": 8}}, "PBEsol against r²SCAN": {"on_each_member's_sign": {"agree": 9, "disagree": 0}, "on_each_pair's_order": {"agree": 30, "disagree": 0, "too_close_to_tell": 6}, "mean_difference": -0.0189, "mean_absolute_difference_as_percent_of_the_mean_size": 5.5, "mean_absolute_difference_in_changes_between_members_as_percent_of_their_mean_size": 7.1}, "HSE06 against r²SCAN": {"on_each_member's_sign": {"agree": 5, "disagree": 0}, "on_each_pair's_order": {"agree": 9, "disagree": 0, "too_close_to_tell": 1}, "mean_difference": 0.006, "mean_absolute_difference_as_percent_of_the_mean_size": 1.5, "mean_absolute_difference_in_changes_between_members_as_percent_of_their_mean_size": 2.7}, "RPBE against r²SCAN": {"on_each_member's_sign": {"agree": 4, "disagree": 0}, "on_each_pair's_order": {"agree": 2, "disagree": 0, "too_close_to_tell": 4}, "mean_difference": -0.112, "mean_absolute_difference_as_percent_of_the_mean_size": 33.8, "mean_absolute_difference_in_changes_between_members_as_percent_of_their_mean_size": 29.9}}}, {"quantity": "shift from free SiH2(NHtBu)2's C bonded to 3 H and C, in eV", "methods_and_checks": ["Plane-wave PAW DFT in VASP 6.6.1, as the difference of total energies with and without a core hole, corrected on a surface for the hole's periodic images. Each functional takes the same structure, which r²SCAN+rVV10 in our DFT code relaxed, mostly from a learned potential's proposal. Each element's binding energies are tied to one measured line, so the functionals' agreement on their size shows little, and it's their changes between members that test them. The runs have a frozen core, and on our test molecules r²SCAN's 2p shifts of Al, Si, P and S were on average 6 to 7% larger than all-electron PySCF's, by up to 0.6 eV, and some metals' were off by as large a share or more. A small shift whose initial- and final-state parts nearly cancel can be off by a larger one. A member with unlike atoms of an element gives the sort that its note names. Unless the quantity names an element, that atom can be of another element from one member to the next, as the one that binds comes first. Outside metals each face has its own zero, its vacuum level, so a change of binding energy between faces includes that of their potentials, and spectra wouldn't show it as it stands. Members can differ in their site and coverage, and their own records have the known errors."], "members": [{"member": "bare Cu(111)", "note": "1s of C in SiH2(NHtBu)2, bonded to 3 H and C; counted from free SiH2(NHtBu)2's C bonded to 3 H and C; its own record has a doubt; its sort is unchecked against measurements. With a hole in every cell the work function is under 2 eV, so the species probably draws too many electrons.", "r²SCAN": 0.11, "RPBE": -0.02, "PBEsol": 0.13}, {"member": "bare Ru(0001)", "note": "1s of C in SiH2(NHtBu)2, bonded to 3 H and C; counted from free SiH2(NHtBu)2's C bonded to 3 H and C; its sort is unchecked against measurements", "r²SCAN": -0.4, "RPBE": -0.51, "PBEsol": -0.4}, {"member": "Ru(0001), with a quarter layer of O in hcp hollows (2×2)", "note": "1s of C in SiH2(NHtBu)2, bonded to 3 H and C; counted from free SiH2(NHtBu)2's C bonded to 3 H and C; its sort is unchecked against measurements", "r²SCAN": -0.62, "RPBE": -0.68, "PBEsol": -0.6}, {"member": "bare Mo(110)", "note": "1s of C in SiH2(NHtBu)2, bonded to 3 H and C; counted from free SiH2(NHtBu)2's C bonded to 3 H and C; its sort is unchecked against measurements", "r²SCAN": -0.87, "RPBE": -1.0, "PBEsol": -0.83}, {"member": "β-Si₃N₄(0001) with 6.0 NH₂ and 6.0 NH per nm²", "note": "1s of C in SiH2(NHtBu)2 (which has no bond to the surface), bonded to 3 H and C; counted from free SiH2(NHtBu)2's C bonded to 3 H and C; its sort is unchecked against measurements", "r²SCAN": -1.19, "HSE06": -1.19, "PBEsol": -1.21}, {"member": "hydroxylated α-Al₂O₃(0001), with 15.3 bridging OH per nm²", "note": "1s of C in SiH2(NHtBu)2 (which has no bond to the surface), bonded to 3 H and C; counted from free SiH2(NHtBu)2's C bonded to 3 H and C; its sort is unchecked against measurements", "r²SCAN": -0.74, "HSE06": -0.73, "PBEsol": -0.77}, {"member": "hydroxylated monoclinic HfO₂(-111), with 2.3 terminal OH and 2.3 bridging OH per nm²", "note": "1s of C in SiH2(NHtBu)2, bonded to 3 H and C; counted from free SiH2(NHtBu)2's C bonded to 3 H and C; its sort is unchecked against measurements", "r²SCAN": -0.77, "HSE06": -0.75, "PBEsol": -0.8}, {"member": "amorphous SiO₂ with 4.1 OH per nm²", "note": "1s of C in SiH2(NHtBu)2 (which has no bond to the surface), bonded to 3 H and C; counted from free SiH2(NHtBu)2's C bonded to 3 H and C; its sort is unchecked against measurements", "r²SCAN": -0.28, "HSE06": -0.28, "PBEsol": -0.3}, {"member": "α-cristobalite SiO₂(101) with 4.9 single silanols per nm²", "note": "1s of C in SiH2(NHtBu)2 (which has no bond to the surface), bonded to 3 H and C; counted from free SiH2(NHtBu)2's C bonded to 3 H and C; its sort is unchecked against measurements", "r²SCAN": 0.24, "HSE06": 0.24, "PBEsol": 0.22}], "agreement": {"margin": 0.1, "all methods": {"on_each_member's_sign": {"agree": 8, "disagree": 0, "too_close_to_tell": 1}, "on_each_pair's_order": {"agree": 31, "disagree": 0, "too_close_to_tell": 5}}, "PBEsol against r²SCAN": {"on_each_member's_sign": {"agree": 9, "disagree": 0}, "on_each_pair's_order": {"agree": 31, "disagree": 0, "too_close_to_tell": 5}, "mean_difference": -0.00444, "mean_absolute_difference_as_percent_of_the_mean_size": 3.8, "mean_absolute_difference_in_changes_between_members_as_percent_of_their_mean_size": 5.3}, "HSE06 against r²SCAN": {"on_each_member's_sign": {"agree": 5, "disagree": 0}, "on_each_pair's_order": {"agree": 9, "disagree": 0, "too_close_to_tell": 1}, "mean_difference": 0.006, "mean_absolute_difference_as_percent_of_the_mean_size": 0.9, "mean_absolute_difference_in_changes_between_members_as_percent_of_their_mean_size": 1.5}, "RPBE against r²SCAN": {"on_each_member's_sign": {"agree": 3, "disagree": 0, "too_close_to_tell": 1}, "on_each_pair's_order": {"agree": 6, "disagree": 0}, "mean_difference": -0.108, "mean_absolute_difference_as_percent_of_the_mean_size": 21.5, "mean_absolute_difference_in_changes_between_members_as_percent_of_their_mean_size": 7.3}}}, {"quantity": "shift from the substrate's own line, of a surface atom that the species has changed, in eV", "methods_and_checks": ["Plane-wave PAW DFT in VASP 6.6.1, as the difference of total energies with and without a core hole, corrected on a surface for the hole's periodic images. Each functional takes the same structure, which r²SCAN+rVV10 in our DFT code relaxed, mostly from a learned potential's proposal. Each element's binding energies are tied to one measured line, so the functionals' agreement on their size shows little, and it's their changes between members that test them. The runs have a frozen core, and on our test molecules r²SCAN's 2p shifts of Al, Si, P and S were on average 6 to 7% larger than all-electron PySCF's, by up to 0.6 eV, and some metals' were off by as large a share or more. A small shift whose initial- and final-state parts nearly cancel can be off by a larger one. A member with unlike atoms of an element gives the sort that its note names. Unless the quantity names an element, that atom can be of another element from one member to the next, as the one that binds comes first. Outside metals each face has its own zero, its vacuum level, so a change of binding energy between faces includes that of their potentials, and spectra wouldn't show it as it stands. Members can differ in their site and coverage, and their own records have the known errors."], "members": [{"member": "bare Cu(111)", "note": "2p3/2 of surface Cu bonded to 9 Cu, and to N of the species; its sort is unchecked against measurements", "r²SCAN": -0.22, "RPBE": -0.23, "PBEsol": -0.22}, {"member": "bare Ru(0001)", "note": "3d5/2 of surface Ru bonded to H and 9 Ru; its sort is unchecked against measurements", "r²SCAN": -0.34, "RPBE": -0.34, "PBEsol": -0.3}, {"member": "Ru(0001), with a quarter layer of O in hcp hollows (2×2)", "note": "3d5/2 of surface Ru bonded to H and 9 Ru; its sort is unchecked against measurements", "r²SCAN": -0.4, "RPBE": -0.37, "PBEsol": -0.36}, {"member": "bare Mo(110)", "note": "3d5/2 of surface Mo bonded to H and 10 Mo, and to Si of the species; its sort is unchecked against measurements", "r²SCAN": -0.35, "RPBE": -0.34, "PBEsol": -0.35}, {"member": "hydroxylated monoclinic HfO₂(-111), with 2.3 terminal OH and 2.3 bridging OH per nm²", "note": "4f7/2 of surface Hf bonded to 6 O, and to N of the species; its sort is unchecked against measurements", "r²SCAN": -0.05, "HSE06": -0.04, "PBEsol": -0.05}], "agreement": {"margin": 0.1, "all methods": {"on_each_member's_sign": {"agree": 4, "disagree": 0, "too_close_to_tell": 1}, "on_each_pair's_order": {"agree": 6, "disagree": 0, "too_close_to_tell": 4}}, "PBEsol against r²SCAN": {"on_each_member's_sign": {"agree": 4, "disagree": 0, "too_close_to_tell": 1}, "on_each_pair's_order": {"agree": 6, "disagree": 0, "too_close_to_tell": 4}, "mean_difference": 0.016, "mean_absolute_difference_as_percent_of_the_mean_size": 5.9, "mean_absolute_difference_in_changes_between_members_as_percent_of_their_mean_size": 14.5}, "RPBE against r²SCAN": {"on_each_member's_sign": {"agree": 4, "disagree": 0}, "on_each_pair's_order": {"agree": 3, "disagree": 0, "too_close_to_tell": 3}, "mean_difference": 0.0075, "mean_absolute_difference_as_percent_of_the_mean_size": 3.8, "mean_absolute_difference_in_changes_between_members_as_percent_of_their_mean_size": null}}}, {"quantity": "Si 2p3/2 binding energy from the clean face's vacuum level, in eV", "methods_and_checks": ["Plane-wave PAW DFT in VASP 6.6.1, as the difference of total energies with and without a core hole, corrected on a surface for the hole's periodic images. Each functional takes the same structure, which r²SCAN+rVV10 in our DFT code relaxed, mostly from a learned potential's proposal. Each element's binding energies are tied to one measured line, so the functionals' agreement on their size shows little, and it's their changes between members that test them. The runs have a frozen core, and on our test molecules r²SCAN's 2p shifts of Al, Si, P and S were on average 6 to 7% larger than all-electron PySCF's, by up to 0.6 eV, and some metals' were off by as large a share or more. A small shift whose initial- and final-state parts nearly cancel can be off by a larger one. A member with unlike atoms of an element gives the sort that its note names. Unless the quantity names an element, that atom can be of another element from one member to the next, as the one that binds comes first. Outside metals each face has its own zero, its vacuum level, so a change of binding energy between faces includes that of their potentials, and spectra wouldn't show it as it stands. Members can differ in their site and coverage, and their own records have the known errors."], "members": [{"member": "β-Si₃N₄(0001) with 6.0 NH₂ and 6.0 NH per nm²", "note": "2p3/2 of Si in SiH2(NHtBu)2 (which has no bond to the surface), bonded to 2 H and 2 N; its sort is unchecked against measurements", "r²SCAN": 105.16, "HSE06": 105.19, "PBEsol": 105.08}, {"member": "hydroxylated α-Al₂O₃(0001), with 15.3 bridging OH per nm²", "note": "2p3/2 of Si in SiH2(NHtBu)2 (which has no bond to the surface), bonded to 2 H and 2 N; its sort is unchecked against measurements", "r²SCAN": 105.53, "HSE06": 105.57, "PBEsol": 105.45}, {"member": "hydroxylated monoclinic HfO₂(-111), with 2.3 terminal OH and 2.3 bridging OH per nm²", "note": "2p3/2 of Si in SiH2(NHtBu)2, bonded to 2 H and 2 N, and to O of the surface; its sort is unchecked against measurements", "r²SCAN": 105.84, "HSE06": 105.91, "PBEsol": 105.74}, {"member": "amorphous SiO₂ with 4.1 OH per nm²", "note": "2p3/2 of Si in SiH2(NHtBu)2 (which has no bond to the surface), bonded to 2 H and 2 N; its sort is unchecked against measurements", "r²SCAN": 106.42, "HSE06": 106.45, "PBEsol": 106.32}, {"member": "α-cristobalite SiO₂(101) with 4.9 single silanols per nm²", "note": "2p3/2 of Si in SiH2(NHtBu)2 (which has no bond to the surface), bonded to 2 H and 2 N; its sort is unchecked against measurements", "r²SCAN": 106.86, "HSE06": 106.9, "PBEsol": 106.78}], "agreement": {"margin": 0.1, "all methods": {"on_each_member's_sign": {"agree": 5, "disagree": 0}, "on_each_pair's_order": {"agree": 10, "disagree": 0}}, "HSE06 against r²SCAN": {"on_each_member's_sign": {"agree": 5, "disagree": 0}, "on_each_pair's_order": {"agree": 10, "disagree": 0}, "mean_difference": 0.042, "mean_absolute_difference_as_percent_of_the_mean_size": 0.0, "mean_absolute_difference_in_changes_between_members_as_percent_of_their_mean_size": 2.1}, "PBEsol against r²SCAN": {"on_each_member's_sign": {"agree": 5, "disagree": 0}, "on_each_pair's_order": {"agree": 10, "disagree": 0}, "mean_difference": -0.088, "mean_absolute_difference_as_percent_of_the_mean_size": 0.1, "mean_absolute_difference_in_changes_between_members_as_percent_of_their_mean_size": 1.4}}}, {"quantity": "N 1s binding energy from the clean face's vacuum level, in eV", "methods_and_checks": ["Plane-wave PAW DFT in VASP 6.6.1, as the difference of total energies with and without a core hole, corrected on a surface for the hole's periodic images. Each functional takes the same structure, which r²SCAN+rVV10 in our DFT code relaxed, mostly from a learned potential's proposal. Each element's binding energies are tied to one measured line, so the functionals' agreement on their size shows little, and it's their changes between members that test them. The runs have a frozen core, and on our test molecules r²SCAN's 2p shifts of Al, Si, P and S were on average 6 to 7% larger than all-electron PySCF's, by up to 0.6 eV, and some metals' were off by as large a share or more. A small shift whose initial- and final-state parts nearly cancel can be off by a larger one. A member with unlike atoms of an element gives the sort that its note names. Unless the quantity names an element, that atom can be of another element from one member to the next, as the one that binds comes first. Outside metals each face has its own zero, its vacuum level, so a change of binding energy between faces includes that of their potentials, and spectra wouldn't show it as it stands. Members can differ in their site and coverage, and their own records have the known errors."], "members": [{"member": "β-Si₃N₄(0001) with 6.0 NH₂ and 6.0 NH per nm²", "note": "1s of N in SiH2(NHtBu)2 (which has no bond to the surface), bonded to H, C and Si; its sort is unchecked against measurements", "r²SCAN": 402.19, "HSE06": 402.2, "PBEsol": 402.26}, {"member": "hydroxylated α-Al₂O₃(0001), with 15.3 bridging OH per nm²", "note": "1s of N in SiH2(NHtBu)2 (which has no bond to the surface), bonded to H, C and Si; the mean of 1 at 402.44 and 1 at 402.89 in r²SCAN; its sort is unchecked against measurements", "r²SCAN": 402.66, "HSE06": 402.68, "PBEsol": 402.75}, {"member": "hydroxylated monoclinic HfO₂(-111), with 2.3 terminal OH and 2.3 bridging OH per nm²", "note": "1s of N in SiH2(NHtBu)2, bonded to H, C and Si, and to Hf of the surface; its sort is unchecked against measurements", "r²SCAN": 402.7, "HSE06": 402.76, "PBEsol": 402.82}, {"member": "amorphous SiO₂ with 4.1 OH per nm²", "note": "1s of N in SiH2(NHtBu)2 (which has no bond to the surface), bonded to H, C and Si; the mean of 1 at 403.41 and 1 at 403.95 in r²SCAN; its sort is unchecked against measurements", "r²SCAN": 403.68, "HSE06": 403.71, "PBEsol": 403.75}, {"member": "α-cristobalite SiO₂(101) with 4.9 single silanols per nm²", "note": "1s of N in SiH2(NHtBu)2 (which has no bond to the surface), bonded to H, C and Si; its sort is unchecked against measurements", "r²SCAN": 404.15, "HSE06": 404.19, "PBEsol": 404.24}], "agreement": {"margin": 0.1, "all methods": {"on_each_member's_sign": {"agree": 5, "disagree": 0}, "on_each_pair's_order": {"agree": 9, "disagree": 0, "too_close_to_tell": 1}}, "HSE06 against r²SCAN": {"on_each_member's_sign": {"agree": 5, "disagree": 0}, "on_each_pair's_order": {"agree": 9, "disagree": 0, "too_close_to_tell": 1}, "mean_difference": 0.032, "mean_absolute_difference_as_percent_of_the_mean_size": 0.0, "mean_absolute_difference_in_changes_between_members_as_percent_of_their_mean_size": 2.4}, "PBEsol against r²SCAN": {"on_each_member's_sign": {"agree": 5, "disagree": 0}, "on_each_pair's_order": {"agree": 9, "disagree": 0, "too_close_to_tell": 1}, "mean_difference": 0.088, "mean_absolute_difference_as_percent_of_the_mean_size": 0.0, "mean_absolute_difference_in_changes_between_members_as_percent_of_their_mean_size": 2.4}}}, {"quantity": "C 1s binding energy from the clean face's vacuum level, in eV", "methods_and_checks": ["Plane-wave PAW DFT in VASP 6.6.1, as the difference of total energies with and without a core hole, corrected on a surface for the hole's periodic images. Each functional takes the same structure, which r²SCAN+rVV10 in our DFT code relaxed, mostly from a learned potential's proposal. Each element's binding energies are tied to one measured line, so the functionals' agreement on their size shows little, and it's their changes between members that test them. The runs have a frozen core, and on our test molecules r²SCAN's 2p shifts of Al, Si, P and S were on average 6 to 7% larger than all-electron PySCF's, by up to 0.6 eV, and some metals' were off by as large a share or more. A small shift whose initial- and final-state parts nearly cancel can be off by a larger one. A member with unlike atoms of an element gives the sort that its note names. Unless the quantity names an element, that atom can be of another element from one member to the next, as the one that binds comes first. Outside metals each face has its own zero, its vacuum level, so a change of binding energy between faces includes that of their potentials, and spectra wouldn't show it as it stands. Members can differ in their site and coverage, and their own records have the known errors."], "members": [{"member": "β-Si₃N₄(0001) with 6.0 NH₂ and 6.0 NH per nm²", "note": "1s of C in SiH2(NHtBu)2 (which has no bond to the surface), bonded to N and 3 C; its sort is unchecked against measurements", "r²SCAN": 290.32, "HSE06": 290.38, "PBEsol": 290.39}, {"member": "hydroxylated α-Al₂O₃(0001), with 15.3 bridging OH per nm²", "note": "1s of C in SiH2(NHtBu)2 (which has no bond to the surface), bonded to N and 3 C; its sort is unchecked against measurements", "r²SCAN": 290.63, "HSE06": 290.7, "PBEsol": 290.71}, {"member": "hydroxylated monoclinic HfO₂(-111), with 2.3 terminal OH and 2.3 bridging OH per nm²", "note": "1s of C in SiH2(NHtBu)2, bonded to N and 3 C; its sort is unchecked against measurements", "r²SCAN": 290.73, "HSE06": 290.81, "PBEsol": 290.81}, {"member": "amorphous SiO₂ with 4.1 OH per nm²", "note": "1s of C in SiH2(NHtBu)2 (which has no bond to the surface), bonded to N and 3 C; its sort is unchecked against measurements", "r²SCAN": 291.05, "HSE06": 291.1, "PBEsol": 291.1}, {"member": "α-cristobalite SiO₂(101) with 4.9 single silanols per nm²", "note": "1s of C in SiH2(NHtBu)2 (which has no bond to the surface), bonded to N and 3 C; its sort is unchecked against measurements", "r²SCAN": 291.78, "HSE06": 291.85, "PBEsol": 291.84}], "agreement": {"margin": 0.1, "all methods": {"on_each_member's_sign": {"agree": 5, "disagree": 0}, "on_each_pair's_order": {"agree": 9, "disagree": 0, "too_close_to_tell": 1}}, "HSE06 against r²SCAN": {"on_each_member's_sign": {"agree": 5, "disagree": 0}, "on_each_pair's_order": {"agree": 9, "disagree": 0, "too_close_to_tell": 1}, "mean_difference": 0.066, "mean_absolute_difference_as_percent_of_the_mean_size": 0.0, "mean_absolute_difference_in_changes_between_members_as_percent_of_their_mean_size": 2.1}, "PBEsol against r²SCAN": {"on_each_member's_sign": {"agree": 5, "disagree": 0}, "on_each_pair's_order": {"agree": 9, "disagree": 0, "too_close_to_tell": 1}, "mean_difference": 0.068, "mean_absolute_difference_as_percent_of_the_mean_size": 0.0, "mean_absolute_difference_in_changes_between_members_as_percent_of_their_mean_size": 2.4}}}]}